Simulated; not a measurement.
{"formula": "Ca2CuRuO6", "space_group": "C2", "property": "magnetic ground state among collinear orders", "method": {"name": "r²SCAN+U (U = 3 eV on Cu)", "program": "dft", "known_error": "It can choose the wrong order, or give one to a crystal that really has none, and on three antiferromagnets of divalent Cu in our tests, r²SCAN with a U made the strongest coupling 1.3 to 1.9 times the measured one. Its competing phases and elements may have used any of our builds. Put on one zero, their energies agreed within 0.13 meV per atom in nine of ten, but about one magnetic run in fifty ended in another state."}, "notes": ["The moments are spins alone, and a site's is that within a sphere whose radius is about 0.4 of its atom's shortest bond. That holds only a third to three quarters of a 4d or 5d ion's spin.", "The polarisation is averaged over about 0.1 eV.", "The crystal's structure is within 0.1 Å of space group C2/m."], "caution": "Some of these results are doubtful; see the notes after them.", "values": {"magnetic_order": "ferrimagnetic", "kind_of_order_is_decided_in_this_method": true, "net_moment_μB_per_formula_unit": 1.0, "magnetisation_T": 0.1, "site_moments_μB": {"Cu": -0.86, "Ru": 1.34}, "spin_polarisation_at_fermi_level_percent": 100, "whole_band_gap_of_the_insulating_spin_eV": 1.4, "list_of_orders": [{"order": "the ground state's order (spins opposed in all of the Cu–Ru pairs at 3.73 Å, all at 3.90 Å and none of the Cu–Cu pairs at 5.36 Å)", "energy_meV_per_magnetic_atom": -42}, {"order": "spins opposed in half of the Cu–Ru pairs at 3.73 Å, half at 3.90 Å and none of the Cu–Cu pairs at 5.36 Å", "energy_meV_per_magnetic_atom": -10.9}, {"order": "spins opposed in all of the Cu–Ru pairs at 3.73 Å, half at 3.90 Å and half of the Cu–Cu pairs at 5.36 Å", "energy_meV_per_magnetic_atom": -10.4}, {"order": "parallel spins", "energy_meV_per_magnetic_atom": 0}]}, "structure": {"cell": {"a": 9.292, "b": 5.403, "c": 5.479, "beta": 125.62}, "sites": [["Ca", "4c", 0.2502, 0, 0.2639], ["Cu", "2a", 0, 0.4973, 0], ["Ru", "2b", 0, 0.9966, 0.5], ["O", "4c", 0.0549, 0.2445, 0.3131], ["O", "4c", 0.0558, 0.7503, 0.3104], ["O", "4c", 0.2453, 0.9896, 0.8424]], "relaxed_in": "r²SCAN+U (U = 3 eV on Cu)", "starting_structure": "a calculated one from the Alexandria database"}, "ground_state": {"method": "r²SCAN+U", "program": "dft", "energy_above_hull_meV_per_atom": 56}, "notes_on_the_results": {"notes": ["By their coarse meshes of k-points, the list's energies can be several meV off.", "Spins are opposed in all of the Cu–Ru pairs at 3.78 Å and in all at 3.85 Å. The pairs that O bridges at over 140° are Cu–O–Ru at 3.78 Å (148°) and 3.85 Å (155 to 156°), all opposed.", "This is the lowest state found from ten collinear starts. The list's distances and energies, per Cu or Ru atom, are from rougher runs with fewer k-points, on the structure relaxed from parallel spins. With the two compared states relaxed and with the full k-points, this state lies 66 meV per Cu or Ru atom below parallel spins. The list leaves out further states, from −5.5 up.", "The electrons with a U may settle in several states, and this is the lowest that a search found in this cell.", "It is a half-metal, with its gap in the minority spin.", "The crystal comes out as a metal with its U, which suits insulators: a U favours moments, and an order of charges or orbitals that would open a gap can be missed.", "The ground state leaves out spin–orbit coupling, which is strong on Ru, and can change or remove the moments, and with them the order and any gap."]}}